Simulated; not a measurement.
{"formula": "TcO2F3", "space_group": "P-1", "property": "Bader charges", "method": {"name": "r²SCAN+rVV10, with Bader's analysis of the density", "program": "our DFT code", "known_error": "In our tests on over 100 crystals, our DFT code's and VASP's mean charges of an element differed by 0.01 e in the median, and by about 0.3 e at most, in perchlorates, where our DFT code's match a calculation with all the electrons."}, "notes": ["Sites are numbered by element in the order of the structure's list, and are given only where an element's atoms differ by 0.05 e or more.", "A Bader charge is not an oxidation state: in a salt it's usually smaller, and in an alloy it also counts how the atoms share the space.", "Our own script averages the atoms' charges, and gives any maximum of the density on a bond between two like atoms of a non-metal or metalloid to those atoms.", "The remaining notes are on the crystal's structure and ground state.", "A real form can lie above another if it is made at high pressure or temperature. DFT can also misrank two forms, as r²SCAN puts rutile above anatase, and hcp Co above bcc.", "The gap of a halide in r²SCAN+rVV10 is typically 25 to 35% too narrow, by our tests."], "values": {"mean_charges_e": {"Tc": 2.86, "O": -0.54, "F": -0.59}, "charges_of_unlike_sites_e": {"F1": -0.7, "F2": -0.69, "F3": -0.54, "F4": -0.52, "F5": -0.54, "F6": -0.7, "F7": -0.52, "F8": -0.71, "F9": -0.7, "F10": -0.53, "F11": -0.54, "F12": -0.54, "F13": -0.53}, "mean_basin_volumes_Å3": {"Tc": 8.7, "O": 16.0, "F": 14.0}}, "structure": {"cell": {"a": 7.596, "b": 7.683, "c": 11.507, "alpha": 89.06, "beta": 89.35, "gamma": 84.31}, "sites": [["Tc", "2i", 0.2212, 0.0583, 0.903], ["Tc", "2i", 0.2401, 0.0867, 0.3726], ["Tc", "2i", 0.2458, 0.4593, 0.1222], ["Tc", "2i", 0.2682, 0.468, 0.5903], ["O", "2i", 0.0718, 0.4118, 0.6301], ["O", "2i", 0.1939, 0.0274, 0.5077], ["O", "2i", 0.2103, 0.6184, 0.0244], ["O", "2i", 0.2327, 0.8679, 0.8375], ["O", "2i", 0.2616, 0.9006, 0.3016], ["O", "2i", 0.3202, 0.5586, 0.2353], ["O", "2i", 0.3365, 0.5654, 0.7064], ["O", "2i", 0.3869, 0.1551, 0.8447], ["F", "1a", 0, 0, 0], ["F", "1h", 0.5, 0.5, 0.5], ["F", "2i", 0.0114, 0.1624, 0.3309], ["F", "2i", 0.0169, 0.4451, 0.1702], ["F", "2i", 0.0416, 0.1726, 0.8157], ["F", "2i", 0.1592, 0.2819, 0.004], ["F", "2i", 0.2, 0.6619, 0.501], ["F", "2i", 0.2275, 0.3476, 0.4294], ["F", "2i", 0.2818, 0.2232, 0.2193], ["F", "2i", 0.3264, 0.9816, 0.0398], ["F", "2i", 0.3946, 0.2533, 0.6152], ["F", "2i", 0.459, 0.3587, 0.0648], ["F", "2i", 0.4769, 0.1127, 0.3876]], "relaxed_in": "r²SCAN+rVV10", "starting_structure": "a calculated one from the Materials Project"}, "ground_state": {"method": "r²SCAN+rVV10", "program": "our DFT code", "energy_above_hull_meV_per_atom": 12, "magnetic_order": "none"}, "notes_on_the_results": {"notes": ["The remaining notes are on the crystal's structure and ground state.", "The crystal lies 12 meV per atom above another structure of this formula, one built by analogy with a form of ReO₂F₃, in space group P2_1/c."]}, "run_times": {"this_property": ["Our DFT code, r²SCAN+rVV10 single point with Bader charges (48 atoms, 60 k-points): 66 s on 16 vCPUs (AMD EPYC)."]}}